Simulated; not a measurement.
{"formula": "Pb2(SO4)F2", "space_group": "C2/c", "property": "point defect", "of": {"defect": "O on F's site"}, "method": {"name": "HSE06 supercell at one k-point, with the atoms held where r²SCAN left them after a search in PBEsol, and corrected for its size", "program": "VASP 6.6.1, with our DFT code for the band gap and the permittivities, and pydefect 0.10.1 for the correction", "known_error": "This sort of defect wasn't checked systematically, but donors' levels deeper than 0.1 eV were 0.3 eV from measured ones on average, and anion vacancies' 0.5 eV; it binds localised holes less deeply than our study in r²SCAN, by up to 2 eV in the widest gaps."}, "notes": ["Charges from +1 to −1 were calculated, in a supercell of 54 atoms whose images lie 9.6 Å apart. There, at one mean-value k-point, away from Γ, VASP relaxed ten defect structures with PBEsol, and then, with r²SCAN, the best at each charge that the defect held. A relaxation stops, often at its first step in the second functional, once it is predicted to gain under 4 meV more in the first or 8 meV in the second, and that gain is counted. One that runs out of steps may have up to 50 meV left. The size correction (after Kumagai and Oba) uses a static permittivity of 20 to 40 by axis.", "Only the nearest neighbours are listed, so longer bonds may be left out.", "In such a compound of Pb, HSE06's gap may be too wide as well as too narrow, and the levels' depths err with it.", "The remaining notes are on the crystal's structure and ground state.", "The gap in r²SCAN is typically 20 to 30% too narrow, by our tests.", "With spin–orbit coupling a gap in r²SCAN is usually too narrow, so it needn't be nearer the real one than the gap without."], "caution": "Some of these results are doubtful; see the notes after them.", "values": {"host_band_gap_eV": 5.05, "stable_charges": [1, -1], "transition_levels": [{"charges": "+1/-1", "above_valence_band_eV": 0.74, "below_conduction_band_eV": 4.31}]}, "structure": {"cell": {"a": 14.317, "b": 4.434, "c": 8.643, "beta": 107.91}, "sites": [["Pb", "8f", 0.155, -0.0118, 0.0765], ["S", "4e", 0, 0.5463, 0.25], ["O", "8f", -0.0054, 0.2562, 0.6077], ["O", "8f", 0.0899, 0.3609, 0.2874], ["F", "8f", 0.2471, 0.4677, 0.1209]], "relaxed_in": "r²SCAN", "starting_structure": "a measured one from the Crystallography Open Database"}, "ground_state": {"method": "r²SCAN", "program": "our DFT code", "energy_above_hull_meV_per_atom": 0, "magnetic_order": "none"}, "notes_on_the_results": {"notes": ["VASP then ran HSE06 on four of the defect's structures and on the perfect cell, with the atoms held. Those are the states that were stable in r²SCAN or might become so, and the hybrid hasn't tested any other charge. The valence-band top is the perfect cell's highest level, moved by r²SCAN's step from its k-point to the true top, and the gap of 5.1 eV is HSE06's by our DFT code. These values leave out spin–orbit coupling, which narrows the ground state's gap by 0.52 eV.", "As the Fermi level rises through the gap, the defect's charge goes from +1 to −1. (+1/−1) lies 0.74 eV above the valence-band top and 4.31 eV below the conduction-band bottom. It takes more than one electron at once (negative U), and there the charge 0 lies 0.11 eV higher.", "Counting from the valence-band top, the study from r²SCAN's energies, in the same gap, has (+1/0) unsettled at 0.52 eV; (0/−1) at 0.96 eV. That study's energy at a charge of 0 isn't plain r²SCAN's, whose self-interaction tends to spread a carrier. The trapped hole's energy is taken from its orbital, as calculated in the same structure without that carrier.", "At a charge of −1, it has 4 Pb at 2.30 to 2.44 Å, 1 O at 2.80 Å and 1 F at 2.93 Å, where F had 4 Pb at 2.47 to 2.63 Å, 1 O at 2.82 Å and 1 F at 2.87 Å. At a charge of +1, it has 4 Pb at 2.05 to 2.56 Å, 1 O at 2.82 Å and 1 F at 3.05 Å, where F had 4 Pb at 2.47 to 2.63 Å, 1 O at 2.82 Å and 1 F at 2.87 Å, and lies 0.3 Å off the site.", "With self-interaction taken out, the study in r²SCAN traps a hole 0.96 eV from the valence-band top, at a charge of 0. Methods can differ by half an eV or more on such a carrier, even on one structure."]}, "run_times": {"this_property": ["Our DFT code, r²SCAN single point (18 atoms, 36 k-points): 10 s on 4 vCPUs (AMD EPYC).", "Our DFT code, r²SCAN single point (18 atoms, 144 k-points): 8 s on 16 vCPUs (AMD EPYC).", "Our DFT code, HSE06 single point with band energies (18 atoms, 30 k-points, bands at 3 k-points): 94 s on 16 vCPUs (AMD EPYC).", "Our DFT code, r²SCAN single point with band energies (18 atoms, 80 k-points, bands at 4 k-points): 16 s on 4 vCPUs (AMD EPYC).", "Our DFT code, r²SCAN DFPT Γ-point phonons, permittivity and Born charges with their ground state (18 atoms, 36 k-points, further k-points of its own for the field's response): 27 s on 16 vCPUs (AMD EPYC).", "pydefect, finite-size charge corrections, 19 runs: 1 to 3 s each on 4 vCPUs (AMD EPYC), summing to 41 s.", "Its runs, timed or not, include those on the perfect crystal, and the semilocal search for the defect's structures."]}}